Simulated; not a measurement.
{"formula": "Pd2Cu4Au3", "space_group": "C2/m", "property": "optical response and colour of a metal", "method": {"name": "r²SCAN", "program": "dft", "known_error": "In our tests on 21 metals, its reflectance near 633 nm missed the measured one by 4 percentage points in the median, but by 19 to 28 in copper, TiN and AuAl₂, and in an earlier test by 38 in VN."}, "notes": ["The spectrum is that of independent particles, without local fields or spin–orbit coupling. The free electrons' damping isn't calculated, but taken as 0.1 eV. The transitions between bands are smeared by 0.1 eV, and their lifetimes, which would smooth peaks and dips, are left out.", "A reflectance is a flat surface's at normal incidence, and the colour is that of its mirror reflection in daylight. They and ε are means over polarisations. The film is free-standing and has that mean ε, and the sunlight is AM1.5G. The sphere is far smaller than the wavelength, and a value for a range is a mean over photon energy.", "r²SCAN puts the filled d bands of Cu and Au too high, so any transitions from them begin too low, in a true metal by some tenths of an eV.", "The lowest plasmon is taken as the first energy at which ε₁ rises through zero with an ε₂ under 2, or under 5 if that zero is sharp."], "structure": {"cell": {"a": 8.251, "b": 3.973, "c": 8.08, "beta": 103.18}, "sites": [["Pd", "4i", 0.3352, 0, 0.784], ["Cu", "4i", 0.0009, 0, 0.3318], ["Cu", "4i", 0.3322, 0, 0.1064], ["Au", "2a", 0, 0, 0], ["Au", "4i", 0.3337, 0, 0.4303]], "relaxed_in": "r²SCAN", "starting_structure": "a calculated one from the Alexandria database"}, "values": {"unscreened_plasma_energy_of_free_electrons_eV": 6.67, "least_unscreened_plasma_energy_over_polarisations_eV": 6.33, "polarisation_of_plasmon_and_onset": "none, as they are those of the mean ε", "lowest_plasmon_eV": null, "interband_onset_eV": null, "reflectance_percent": {"450 nm": 53, "550 nm": 60, "633 nm": 63, "650 nm": 63}, "permittivity_at_633_nm": {"ε1": -8.5, "ε2": 15}, "interband_ε2": {"0.5 eV": 42, "0.75 eV": 12, "1 eV": 9.8, "1.25 eV": 14, "1.5 eV": 15, "2 eV": 14, "3 eV": 8.9, "5 eV": 5.3}, "plasmonic_quality_−ε1/ε2_at_633_nm": 0.58, "colour_CIELAB": {"L*": 82, "a*": 0, "b*": 6, "C*": 6}, "sunlight_absorbed_by_an_opaque_piece_percent": 31, "daylight_through_a_10_nm_film_percent": 31, "width_of_hyperbolic_range_eV": 0.0, "absorption_of_a_small_sphere_in_water_um2_per_um3": {"400 to 700 nm": 23, "700 to 1350 nm": 5.2}, "mean_interband_ε2_from_800_to_2500_nm": 15}, "ground_state": {"method": "r²SCAN", "program": "dft", "energy_above_hull_meV_per_atom": 19, "magnetic_order": "none"}, "notes_on_the_results": {"notes": ["The free electrons' plasma energy is 6.67 eV (6.9 at 34° from c, 6.7 at 47° from a and 6.3 along b). The mean ε₁ first rises through zero at 6.74 eV, but with an ε₂ of 3.8 that is too damped to count as a plasmon. With such a loss a zero counts only if its width is under a fifth of its energy, and this one's width is more than that energy. The mean ε has no plasmon up to 24 eV.", "Up to 8 eV, the mean ε₂ of the transitions between bands has a local peak of 15 at 1.6 eV. It is already over 1 at 0.3 eV, the lowest energy that is looked at, so no onset is given.", "At 633 nm, depending on the polarisation, the reflectance runs from 61 to 64%, a contrast of 3 points.", "The absorption of a small sphere of it in water has no strong, clear peak between 0.5 and 5 eV, but rises to 78 μm² per μm³ by 5 eV. The sphere's plasmon needs ε₁ near −3.5 and a small ε₂.", "From 6.29 eV to 6.91 eV, ε₁ is negative for one polarisation and positive for another. But to count as hyperbolic it has to be larger in size than ε₂ in both, and no such range is 0.05 eV wide. Within that stretch it comes nearest at 6.68 eV, where ε is −0.15 + 3.7i at 44° from c and 0.16 + 3.8i at 31° from a."]}, "run_times": {"this_property": ["r²SCAN single point with independent-particle optics (9 atoms, 540 k-points, 270-point k-mesh for the optics, 138 bands, k·p interpolation between the k-points): 72 s on 16 vCPUs (AMD EPYC)."]}}